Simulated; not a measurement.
{"formula": "La2CoInSn", "space_group": "P4/mmm", "property": "electric field gradients and quadrupole couplings", "method": {"name": "r²SCAN", "program": "dft", "known_error": "In our tests on 74 crystals, 83 quadrupole couplings of various elements lay typically 10% from the measured ones, and within 25% four times in five, though small ones can be far off."}, "notes": ["The gradients are for atoms at rest. Vzz is the tensor's principal value of largest size. A coupling is the size of eQVzz/h, for the isotope's tabulated quadrupole moment Q (Stone, IAEA, INDC(NDS)-0833, 2021).", "Spin–orbit coupling is left out, which can move the gradients at and beside In and Sn. In our tests it moved some heavy elements' by next to nothing, and Bi's in Bi₂Se₃ by over half.", "The remaining notes are on the crystal's structure and ground state.", "r²SCAN puts the magnetic metals Cr, Fe and Co too low in energy beside many of their compounds, so one that has been made can seem unstable, most of all where that element is among its competing phases."], "caution": "Some of these results are doubtful; see the notes after them.", "values": {"sites": {"La": {"Vzz_1e21_V_per_m2": 16.2, "asymmetry": 0.59, "isotope": "139La", "quadrupole_coupling_size_MHz": 80.7, "highest_NQR_line_MHz": 16.7}, "Co": {"Vzz_1e21_V_per_m2": -15.7, "asymmetry": 0.0, "isotope": "59Co", "quadrupole_coupling_size_MHz": 159, "highest_NQR_line_MHz": 34.2}, "In": {"Vzz_1e21_V_per_m2": -38.4, "asymmetry": 0.0, "Vzz_axis": "along c (towards a neighbouring Co)", "isotope": "115In", "quadrupole_coupling_size_MHz": 717, "highest_NQR_line_MHz": 120}, "Sn": {"Vzz_1e21_V_per_m2": -10.2, "asymmetry": 0.0}}}, "structure": {"cell": {"a": 5.213, "c": 4.967}, "sites": [["La", "2e", 0, 0.5, 0.5], ["Co", "1b", 0, 0, 0.5], ["In", "1a", 0, 0, 0], ["Sn", "1c", 0.5, 0.5, 0]], "relaxed_in": "r²SCAN", "starting_structure": "a calculated one from the Alexandria database"}, "ground_state": {"method": "r²SCAN", "program": "dft", "energy_above_hull_meV_per_atom": 160, "magnetic_order": "none"}, "notes_on_the_results": {"notes": ["By Löwdin's projections, In's p orbital along the axis of Vzz holds 0.93 electrons, and the two across it 0.58 each on average. These counts move charge from anions to cations, so they compare only between sites with like neighbours, and to about 0.03 electron. In our tests such counts followed large changes of a gradient, but not always those of about 10%.", "At La, Co and Sn, a coarser mesh of k-points may change the gradient by up to a quarter, or by 0.04 × 10²¹ V/m² where it is small."]}, "run_times": {"this_property": ["r²SCAN single point with electric field gradients, 2 runs (5 atoms): 20 s (1,296 k-points) and 40 s (2,816 k-points) on 4 vCPUs (AMD EPYC).", "r²SCAN single point (5 atoms, 640 k-points): 12 s on 4 vCPUs (AMD EPYC).", "Together these used 4.8 vCPU-minutes."]}}